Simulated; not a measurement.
{"film": "amorphous In–Ga–Zn oxide (In:Ga:Zn = 1:1:4)", "defect": "one added F", "series": "Added F atoms in amorphous In–Ga–Zn oxide (In:Ga:Zn = 1:1:4), from site to site", "method": "Plane-wave PAW DFT in our DFT code, at the one k-point (¼, ¼, ¼) and at the film's own fixed lattice. r²SCAN found the structures, with the middle of a smooth cutoff at 330 eV in the searches and then at 540 eV. HSE06, DD-PBE0 and HISS are single points at those structures, at 510 eV. DD-PBE0 has 1/ε∞ = 0.272 of exact exchange, by the film's calculated ε∞, and HISS is a double range-separated hybrid. An even number of electrons was relaxed without spin, and then tested for a lower magnetic state in r²SCAN, but not in the hybrids. \"HSE06, relaxed\" is no single point, but has each structure converged again in HSE06. At each charge DFT relaxed starting structures about the site. Where a first round of those gave a form of the wanted sort, with an even number of electrons, a learned potential proposed more. The lowest form of that sort was taken, which needn't be the lowest in the cell. Where hops were searched, it then settled, step by step, into any lower minimum that it reaches with its charge kept, either over less than 0.2 eV or, if that minimum is no hop away, by a way no higher than its lowest hop. The film wasn't annealed about it. Only the ion F⁻ was searched, between the film's atoms or in the place of an O that it pushes out. The first starts lay within about 3.5 Å of the chosen O, and were followed wherever they relaxed to. A formation energy has the Fermi level at the same method's conduction edge, counts F from ½F₂ at rest, and has Kumagai and Oba's correction for a charge's images. The edges are from a 2×2×2 mesh through Γ. Electrons that spread over more than a quarter of the atoms are the band's, and give no value. Atoms' charges and spins, lengths and harmonic wavenumbers are r²SCAN's, the last with all but the defect's own atoms held. A free energy adds the ideal gases, those atoms' modes and an O₂'s spin states, less the chosen O's three modes for each O of the film that those atoms include or replace, and no other change in the film's vibrations or edges. To see whether the glass itself had relaxed, each of r²SCAN's forms was undone and relaxed, which can miss a gain. A form one hop away wasn't, and may include one. It's the end of a hop that was recorded, and others may end lower. In, Ga and Zn count as bonded to O, F or N within 2.65, 2.35 and 2.5 Å, and to Cl within 0.35 more. Two anions are bonded within 2.1 Å, or 2.3 with Cl. A metal's count of O leaves out an added O₂. Its bond to O is broken or made if it passes that length by 0.15 Å on both sides. Coordinates are in Å from the middle of the defect's anions, or from the O that has most of a lone hole, as are a form's distances to the chosen site and to other forms. The film's change leaves out any atom that is added or taken out, with its bonds.", "film's_making": "The film is modelled by 6 cubic, periodic and stoichiometric cells of 156 atoms, with no surface and no hydrogen of their own. A learned potential cooled each from a melt, at 10 K/ps from 1,900 to 700 K, at no pressure. 2 more of this film's cells were dropped for beginning to crystallise. r²SCAN relaxed the cells to zero pressure, though a cube keeps a shear stress of about 1 GPa, and aged them: it put a vacancy (neutral, and +2) or a proton at each O, or a hydride beside each metal atom, relaxed, undid that and relaxed again, and kept any form that was over 0.04 eV lower with no O–O or metal–metal bond. A wider search can still find lower ones. A sputtered or ALD film isn't made so, and its structure may differ.", "known_errors": "At 30 sites of ten such defects in three compositions, r²SCAN's search was repeated with up to twice the starts and other random shakes. Of their 55 forms, 51 kept their energy within 0.05 eV. The other four differed by 0.3 to 0.5 eV (20 to 35% of r²SCAN's mean gap), two each way, so a search can miss a lower form. In cells four times as large, relaxed again in r²SCAN at the lower cutoff and with no new search, 55 formation energies moved by 0.13 eV, and 39 levels by 0.12 (root mean squares; both about 9% of that gap). Those of charged added O, of two holes and of two trapped electrons moved by up to 0.5. At the same structures, 16 r²SCAN levels differed in VASP by 0.04 eV, and 47 formation energies by 0.08 (root mean squares; 3 and 6% of that gap).", "lab_check": "No energy or level of this defect in an amorphous film was compared with a measurement, so those and their trends with composition are unchecked. In crystals, the enthalpies of making ZnF₂ and GaF₃ from their metals' oxides and F₂, with O₂ given off, were compared with measured ones, at 298 K and with r²SCAN's harmonic modes. HSE06's were 2.5% off (0.05 eV for each F; a root mean square), within our bar of 0.2 eV, r²SCAN's and DD-PBE0's 3%, and HISS's 6%. HSE06's gap of amorphous InGaZnO₄ is 21% under measured ones, and DD-PBE0's and HISS's are 8 to 9% over.", "cell": {"atoms": "In12 Ga12 Zn48 O84", "side_Å": 12.43, "film's_density_g/cm³": 5.7}, "site": "cell 2, site 146, an O that was chosen at random, apart from its cell's others", "cell's_gap_eV": {"r²SCAN": 1.26, "HSE06": 2.4, "DD-PBE0": 3.3, "HISS": 3.3, "HSE06, relaxed": 2.43}, "calculated_static_permittivity_in_the_correction": 12.2, "charges": [{"charge": "−1", "starting_structures": "54", "it_is": "a fluoride ion", "its_anions": [{"atom": "F", "its_metals_(and_how_many_O_each_has)": "Zn at 2.12 Å (3 O), In at 2.20 Å (4 O), In at 2.45 Å (5 O)", "Bader_charge_e": -0.81}], "from_the_chosen_site_Å": 2.75, "film's_change": {"furthest_move": "O by 2.69 Å", "move_over_0.5_Å": "13 O and 2 Zn", "bonds_broken": "3 In–O and 8 Zn–O", "bonds_made": "3 In–O, 1 Ga–O and 8 Zn–O"}, "atoms_within_3.5_Å_xyz": "F 0.00 0.00 0.00; Zn -2.12 0.02 -0.09; In 0.30 -0.77 2.04; In 0.19 1.14 -2.16; O -1.92 1.73 0.71; O -1.80 0.38 -1.96; O 1.17 -2.29 0.93; O 0.66 -0.86 -2.66; O 0.62 1.23 2.52; O 0.96 2.59 -0.86; Zn 1.58 -2.01 -1.39; O 2.74 0.89 0.46; O -1.52 -2.40 -0.68; In -0.18 2.74 1.15; O -1.75 -1.02 2.35", "its_own_atoms'_wavenumbers_cm⁻¹": [337, 255, 215], "formation_energy_eV": {"r²SCAN": -3.42, "HSE06": -3.53, "DD-PBE0": -4.0, "HISS": -4.43, "HSE06, relaxed": -3.55}, "of_which_the_images'_correction_in_r²SCAN_eV": 0.07, "to_add_for_a_free_energy_eV": {"against": "1 bar of F₂"}}], "notes": ["At charge −1, this is the form into which it settled while its hops were searched, 0.33 eV under the first search's lowest in r²SCAN."], "note_on_the_runs": "A run of rough relaxations has up to four, with the time of all and the steps of the longest.", "run_times": ["rough r²SCAN relaxations of a search, in our DFT code, 19 runs (156 to 157 atoms): 101 to 1,038 s each on 4 vCPUs (AMD EPYC, AMD EPYC 9755, Intel Xeon).", "relaxations with a learned potential, and not DFT (157 atoms): 8 s on one shared H100.", "r²SCAN relaxation and single point, in our DFT code, 5 runs (156 to 157 atoms): 212 to 285 s each on 8 vCPUs (AMD EPYC, AMD EPYC 9755, Intel Xeon, Intel Xeon 6975P-C).", "single points in HSE06, DD-PBE0, HISS, with the search for lower states, in our DFT code, 2 runs (157 atoms): 39 to 49 s each on one H100.", "HSE06 relaxation and single point, in our DFT code, 2 runs (157 atoms): 23 to 27 s each on one H100.", "r²SCAN force constants by finite differences, in our DFT code, 3 runs (156 to 157 atoms): 179 to 254 s each on 8 vCPUs (AMD EPYC, Intel Xeon, Intel Xeon 6975P-C).", "the molecule F₂ in each method, with its modes, in our DFT code (2 atoms): 183 s on 8 vCPUs (AMD EPYC).", "rough r²SCAN relaxations of a search, in our DFT code (156 atoms): 28 s on 8 vCPUs (AMD EPYC).", "single points in HSE06, DD-PBE0, HISS, with the search for lower states, in our DFT code (156 atoms): 35 s on one H200.", "HSE06 relaxation and single point, in our DFT code (156 atoms): 18 s on one H200.", "single points in r²SCAN, HSE06, DD-PBE0, HISS, with the search for lower states, in our DFT code (156 atoms): 108 s on one H200.", "single points in HSE06, with the search for lower states, in our DFT code (156 atoms): 43 s on one H200."]}